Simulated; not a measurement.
{"material": "Al₃Sc(111) on Ta₂C(0001) (anti-CdI₂ structure)", "family": "metal films on conducting carbides and nitrides", "design": {"metal": "Al3Sc(111)", "substrate": "Ta2C(0001)"}, "interface": "Al₃Sc(111) on Ta₂C(0001) (anti-CdI₂ structure)", "metal_structure": "L1₂", "model": "A clean film on a clean face, at 0 K. It is strained to a common cell with at least six of its atoms to a layer, and never to a smaller one or a multiple of that, even where the two lattices match, so it usually meets the face at many different sites. The work of adhesion is the work to part them, or twice the metal's surface energy if that is less. The contact angle follows from it by the Young–Dupré equation.", "method": "r²SCAN+rVV10 with PAW at 450 eV, in the DFT code. The learned potential PET-MAD searched for the face's reconstruction and the film's placing, and DFT relaxed the lowest that it found, with the ceramic's lower half held and the film's outer layers rigid. There is no dipole correction. Each material's crystal and surface energy, and an insulator's band edges, were calculated once beforehand, and aren't among this design's timed runs.", "check_against_measurements": {"summary": "The work of adhesion was compared with published wetting, mostly read at second hand (Samsonov 1980, Xiao 1996, Nicholas 1998, Frage 2002, and others). Nearly all is of liquid drops, whose works were divided by 0.78, the median ratio of the liquids' measured tensions to the calculated surface energies. Only six pairs on these crystals were scored, too few for a verdict. Changes between Ag, Cu, Co and Ni on TiN were 0.89 J/m² off, against 1.68 for predicting none. The one change of substrate was 2.7 J/m² off, against a single doubtful angle for Co on ZrN, so the least change is supported only for a change of metal. On TiN and TiC, Ag, Cu, Co and Sn came out 0.5 to 1.2 J/m² too high. Pairs that reacted in the laboratory or were disputed were left out, though some are allowed here, such as Co on TiC. The angle was not scored, and the height is unchecked. Those six are all on the rock salt structure. Two that were found later, Cu on Mo₂C and Ag on Ti₂SnC, were missed by 0.1 and 0.2 J/m². The second was calculated to wet fully, so its value is just twice silver's surface energy. The other structures are unchecked, as are films of Sb, Bi and compounds.", "properties": {"work of adhesion": {"bar": "missed, with an error in a change of 1.30 J/m² where at most 0.45 was allowed, on 4 independent changes where 8 were needed", "least_change_taken_as_resolved": "1.5 J/m²"}}}, "known_limit": "The work to part is the strained film's, while the metal's surface energy is the unstrained one. The contact angle, the cap on the work of adhesion and any interface energy therefore mix the two, and may be biased where the strain changes the film's area by over 5%, as it does in this cell. The size of that bias wasn't calculated.", "warnings": ["The film is perfectly ordered, and none of its elements is let gather at a face. Its contact angle is only formal."], "work_of_adhesion_J_per_m2": 3.0, "work_to_part_J_per_m2": 3.93, "work_to_part_before_sides_relax_J_per_m2": 4.21, "work_to_part_by_PET_MAD_J_per_m2": 3.66, "contact_angle_degrees": 0, "metal_surface_energy_J_per_m2": 1.5, "ceramic_surface_energy_mean_of_both_faces_J_per_m2": 3.41, "first_layer_above_highest_ceramic_atom_angstrom": 2.35, "first_layer_to_nearest_ceramic_atom": {"Al–Ta": {"least_angstrom": 2.67, "mean_angstrom": 2.74}, "Al–C": {"least_angstrom": 3.57, "mean_angstrom": 3.82}, "Sc–Ta": {"least_angstrom": 2.81, "mean_angstrom": 2.93}, "Sc–C": {"least_angstrom": 3.92, "mean_angstrom": 3.99}}, "in_the_top_angstrom_of_a_cell_of_the_bare_face": "1 Ta", "area_angstrom2": 108.4, "film_principal_strains": [-0.0304, -0.0304], "angle_as_laid_between_film_shortest_in_plane_bond_and_face_shortest_repeat_degrees": 13.9, "k_mesh": [3, 3, 1], "crystals": ["Ta₂C is indexed in P-3m1, with a = 3.103 Å, c = 4.933 Å, as DFT relaxed it. It started from the Crystallography Open Database's entry 8101059, which PET-MAD relaxed first.", "Al₃Sc is indexed in Pm-3m, with a = 4.079 Å, as DFT relaxed it. It started from the Materials Project's entry mp-2121, which PET-MAD relaxed first."], "structure_relaxed_by_PET_MAD": {"cell_angstrom": [[3.103, -10.748, 0.0], [10.86, -2.687, 0.0], [0.0, 0.0, 28.038]], "elements": ["Ta", "Ta", "Ta", "Ta", "Ta", "Ta", "Ta", "Ta", "Ta", "Ta", "Ta", "Ta", "Ta", "C", "C", "C", "C", "C", "C", "C", "C", "C", "C", "C", "C", "C", "Ta", "Ta", "Ta", "Ta", "Ta", "Ta", "Ta", "Ta", "Ta", "Ta", "Ta", "Ta", "Ta", "Ta", "Ta", "Ta", "Ta", "Ta", "Ta", "Ta", "Ta", "Ta", "Ta", "Ta", "Ta", "Ta", "C", "C", "C", "C", "C", "C", "C", "C", "C", "C", "C", "C", "C", "Ta", "Ta", "Ta", "Ta", "Ta", "Ta", "Ta", "Ta", "Ta", "Ta", "Ta", "Ta", "Ta", "Al", "Al", "Al", "Al", "Al", "Al", "Al", "Al", "Al", "Al", "Al", "Al", "Sc", "Sc", "Sc", "Sc", "Al", "Al", "Al", "Al", "Al", "Al", "Al", "Al", "Al", "Al", "Al", "Al", "Sc", "Sc", "Sc", "Sc", "Al", "Al", "Al", "Al", "Al", "Al", "Al", "Al", "Al", "Al", "Al", "Al", "Sc", "Sc", "Sc", "Sc", "Al", "Al", "Al", "Al", "Al", "Al", "Al", "Al", "Al", "Al", "Al", "Al", "Sc", "Sc", "Sc", "Sc"], "positions_angstrom": [[10.861, -9.854, 5.5], [7.758, -9.854, 5.5], [4.656, -9.854, 5.5], [9.31, -7.166, 5.5], [6.207, -7.166, 5.5], [3.104, -7.166, 5.5], [7.758, -4.479, 5.5], [4.656, -4.479, 5.5], [1.553, -4.479, 5.5], [6.207, -1.792, 5.5], [3.104, -1.792, 5.5], [10.861, -4.479, 5.5], [12.413, -12.541, 5.5], [12.412, -10.749, 6.71], [9.309, -10.749, 6.71], [6.206, -10.749, 6.71], [10.861, -8.062, 6.71], [7.758, -8.062, 6.71], [4.655, -8.062, 6.71], [9.309, -5.375, 6.71], [6.206, -5.375, 6.71], [3.104, -5.375, 6.71], [7.758, -2.688, 6.71], [4.655, -2.688, 6.71], [1.552, -2.688, 6.71], [0.001, -0.0, 6.71], [9.308, -8.957, 7.956], [6.206, -8.957, 7.956], [3.103, -8.957, 7.956], [7.757, -6.27, 7.956], [4.654, -6.27, 7.956], [12.411, -8.957, 7.956], [6.206, -3.583, 7.956], [3.103, -3.583, 7.956], [10.86, -6.27, 7.956], [7.757, -11.644, 7.956], [1.551, -0.896, 7.956], [9.308, -3.583, 7.956], [10.86, -11.644, 7.956], [10.861, -9.846, 10.378], [7.767, -9.831, 10.39], [4.659, -9.846, 10.382], [9.332, -7.149, 10.39], [6.221, -7.171, 10.418], [3.114, -7.18, 10.388], [7.75, -4.472, 10.436], [4.69, -4.509, 10.422], [1.575, -4.487, 10.377], [6.208, -1.811, 10.406], [3.121, -1.804, 10.369], [10.85, -4.471, 10.384], [12.386, -12.541, 10.395], [12.4, -10.754, 11.643], [9.288, -10.745, 11.623], [6.218, -10.747, 11.594], [10.887, -8.044, 11.636], [7.79, -8.063, 11.655], [4.678, -8.086, 11.652], [9.343, -5.341, 11.679], [6.233, -5.408, 11.717], [3.129, -5.402, 11.646], [7.721, -2.69, 11.705], [4.648, -2.711, 11.649], [1.577, -2.672, 11.595], [13.959, -13.422, 11.621], [9.366, -8.962, 12.902], [6.242, -8.995, 12.955], [3.087, -8.947, 12.897], [7.874, -6.302, 12.868], [4.657, -6.349, 12.941], [12.429, -8.973, 12.881], [6.125, -3.616, 13.009], [3.071, -3.617, 12.892], [10.947, -6.237, 12.885], [7.716, -11.671, 12.867], [1.568, -0.862, 12.832], [9.309, -3.496, 12.919], [10.805, -11.596, 12.89], [13.638, -10.125, 15.175], [18.83, -11.535, 15.289], [15.193, -15.648, 15.17], [20.744, -16.826, 15.593], [11.849, -12.34, 15.227], [17.096, -13.584, 15.145], [13.015, -17.743, 15.213], [18.656, -18.588, 15.33], [10.971, -9.606, 15.158], [16.178, -10.76, 15.299], [12.51, -15.067, 15.497], [17.979, -16.066, 15.205], [14.441, -12.969, 15.492], [19.928, -14.184, 15.494], [15.902, -18.225, 15.473], [21.209, -19.534, 15.586], [15.937, -12.412, 17.784], [10.548, -11.072, 17.796], [17.49, -17.77, 17.788], [12.066, -16.48, 17.812], [14.008, -14.473, 17.79], [19.436, -15.761, 17.8], [12.45, -9.075, 17.771], [17.855, -10.414, 17.804], [13.232, -11.733, 17.744], [18.638, -13.088, 17.753], [14.761, -17.139, 17.783], [20.189, -18.427, 17.846], [16.705, -15.102, 17.747], [11.325, -13.758, 17.862], [15.155, -9.699, 17.755], [9.719, -8.424, 17.726], [12.84, -13.318, 20.183], [18.27, -14.662, 20.183], [14.392, -18.692, 20.183], [19.822, -20.036, 20.183], [14.78, -11.303, 20.183], [20.21, -12.646, 20.183], [16.331, -16.677, 20.183], [21.761, -18.021, 20.183], [15.555, -13.99, 20.183], [20.985, -15.334, 20.183], [17.107, -19.364, 20.183], [22.537, -20.708, 20.183], [12.065, -10.631, 20.183], [17.495, -11.975, 20.183], [13.616, -16.005, 20.183], [19.046, -17.349, 20.183], [13.616, -10.183, 22.538], [19.046, -11.527, 22.538], [15.168, -15.558, 22.538], [20.598, -16.901, 22.538], [11.677, -12.199, 22.538], [17.107, -13.542, 22.538], [13.228, -17.573, 22.538], [18.658, -18.916, 22.538], [10.901, -9.512, 22.538], [16.331, -10.855, 22.538], [12.453, -14.886, 22.538], [17.882, -16.229, 22.538], [14.392, -12.87, 22.538], [19.822, -14.214, 22.538], [15.943, -18.245, 22.538], [21.373, -19.588, 22.538]]}, "structure_relaxed_by_DFT": {"cell_angstrom": [[3.103, -10.748, 0.0], [10.86, -2.687, 0.0], [0.0, 0.0, 28.038]], "elements": ["Ta", "Ta", "Ta", "Ta", "Ta", "Ta", "Ta", "Ta", "Ta", "Ta", "Ta", "Ta", "Ta", "C", "C", "C", "C", "C", "C", "C", "C", "C", "C", "C", "C", "C", "Ta", "Ta", "Ta", "Ta", "Ta", "Ta", "Ta", "Ta", "Ta", "Ta", "Ta", "Ta", "Ta", "Ta", "Ta", "Ta", "Ta", "Ta", "Ta", "Ta", "Ta", "Ta", "Ta", "Ta", "Ta", "Ta", "C", "C", "C", "C", "C", "C", "C", "C", "C", "C", "C", "C", "C", "Ta", "Ta", "Ta", "Ta", "Ta", "Ta", "Ta", "Ta", "Ta", "Ta", "Ta", "Ta", "Ta", "Al", "Al", "Al", "Al", "Al", "Al", "Al", "Al", "Al", "Al", "Al", "Al", "Sc", "Sc", "Sc", "Sc", "Al", "Al", "Al", "Al", "Al", "Al", "Al", "Al", "Al", "Al", "Al", "Al", "Sc", "Sc", "Sc", "Sc", "Al", "Al", "Al", "Al", "Al", "Al", "Al", "Al", "Al", "Al", "Al", "Al", "Sc", "Sc", "Sc", "Sc", "Al", "Al", "Al", "Al", "Al", "Al", "Al", "Al", "Al", "Al", "Al", "Al", "Sc", "Sc", "Sc", "Sc"], "positions_angstrom": [[10.861, -9.854, 5.5], [7.758, -9.854, 5.5], [4.656, -9.854, 5.5], [9.31, -7.166, 5.5], [6.207, -7.166, 5.5], [3.104, -7.166, 5.5], [7.758, -4.479, 5.5], [4.656, -4.479, 5.5], [1.553, -4.479, 5.5], [6.207, -1.792, 5.5], [3.104, -1.792, 5.5], [10.861, -4.479, 5.5], [12.413, -12.541, 5.5], [12.412, -10.749, 6.71], [9.309, -10.749, 6.71], [6.206, -10.749, 6.71], [10.861, -8.062, 6.71], [7.758, -8.062, 6.71], [4.655, -8.062, 6.71], [9.309, -5.375, 6.71], [6.206, -5.375, 6.71], [3.104, -5.375, 6.71], [7.758, -2.688, 6.71], [4.655, -2.688, 6.71], [1.552, -2.688, 6.71], [0.001, -0.0, 6.71], [9.308, -8.957, 7.956], [6.206, -8.957, 7.956], [3.103, -8.957, 7.956], [7.757, -6.27, 7.956], [4.654, -6.27, 7.956], [12.411, -8.957, 7.956], [6.206, -3.583, 7.956], [3.103, -3.583, 7.956], [10.86, -6.27, 7.956], [7.757, -11.644, 7.956], [1.551, -0.896, 7.956], [9.308, -3.583, 7.956], [10.86, -11.644, 7.956], [10.876, -9.852, 10.401], [7.776, -9.846, 10.426], [4.671, -9.852, 10.424], [9.341, -7.157, 10.411], [6.239, -7.173, 10.441], [3.132, -7.185, 10.414], [7.775, -4.477, 10.465], [4.703, -4.506, 10.444], [1.593, -4.49, 10.409], [6.225, -1.809, 10.444], [3.134, -1.807, 10.403], [10.869, -4.48, 10.41], [12.406, -12.55, 10.428], [12.411, -10.758, 11.637], [9.301, -10.748, 11.641], [6.224, -10.752, 11.611], [10.896, -8.058, 11.638], [7.797, -8.075, 11.655], [4.692, -8.085, 11.663], [9.37, -5.353, 11.686], [6.253, -5.402, 11.715], [3.15, -5.412, 11.653], [7.749, -2.698, 11.727], [4.667, -2.71, 11.66], [1.597, -2.678, 11.614], [13.977, -13.428, 11.635], [9.369, -8.967, 12.908], [6.253, -8.996, 12.962], [3.099, -8.942, 12.9], [7.893, -6.319, 12.875], [4.697, -6.334, 12.935], [12.448, -8.98, 12.879], [6.153, -3.617, 13.006], [3.113, -3.634, 12.901], [10.969, -6.265, 12.877], [7.716, -11.672, 12.887], [1.58, -0.873, 12.847], [9.357, -3.519, 12.941], [10.819, -11.594, 12.892], [13.599, -10.12, 15.19], [18.812, -11.485, 15.315], [15.044, -15.62, 15.202], [20.634, -16.79, 15.652], [11.779, -12.347, 15.269], [17.069, -13.541, 15.177], [12.968, -17.65, 15.244], [18.568, -18.529, 15.314], [10.938, -9.585, 15.163], [16.148, -10.775, 15.324], [12.382, -14.973, 15.575], [17.896, -16.025, 15.244], [14.402, -12.962, 15.501], [19.887, -14.152, 15.508], [15.823, -18.186, 15.473], [21.124, -19.488, 15.579], [15.892, -12.389, 17.808], [10.498, -11.035, 17.842], [17.443, -17.741, 17.823], [11.997, -16.448, 17.844], [13.954, -14.451, 17.838], [19.375, -15.731, 17.841], [12.395, -9.051, 17.806], [17.804, -10.375, 17.824], [13.182, -11.712, 17.791], [18.595, -13.056, 17.79], [14.711, -17.098, 17.83], [20.125, -18.406, 17.889], [16.651, -15.071, 17.743], [11.256, -13.725, 17.882], [15.102, -9.676, 17.756], [9.68, -8.386, 17.729], [12.791, -13.294, 20.21], [18.221, -14.638, 20.21], [14.342, -18.668, 20.21], [19.772, -20.012, 20.21], [14.73, -11.279, 20.21], [20.16, -12.622, 20.21], [16.282, -16.653, 20.21], [21.711, -17.997, 20.21], [15.506, -13.966, 20.21], [20.936, -15.31, 20.21], [17.057, -19.34, 20.21], [22.487, -20.684, 20.21], [12.015, -10.607, 20.21], [17.445, -11.951, 20.21], [13.566, -15.981, 20.21], [18.996, -17.325, 20.21], [13.566, -10.159, 22.566], [18.996, -11.503, 22.566], [15.118, -15.534, 22.566], [20.548, -16.877, 22.566], [11.627, -12.175, 22.566], [17.057, -13.518, 22.566], [13.179, -17.549, 22.566], [18.609, -18.892, 22.566], [10.852, -9.487, 22.566], [16.282, -10.831, 22.566], [12.403, -14.862, 22.566], [17.833, -16.205, 22.566], [14.342, -12.846, 22.566], [19.772, -14.19, 22.566], [15.894, -18.221, 22.566], [21.324, -19.564, 22.566]]}, "work_of_adhesion_is_capped": "The calculated work to part is larger than the metal's own work of cohesion, so the work of adhesion is the latter. The work to part is the interface's, and a margin of under about 0.1 J/m² doesn't settle which would break first.", "run_times": ["search of a film's placings with PET-MAD (142 atoms): 71 s on 16 vCPUs (AMD EPYC).", "r²SCAN+rVV10 relaxation of a slab, 5 runs (64 to 142 atoms): 39 to 313 s each on 16 vCPUs (AMD EPYC, Intel Xeon)."]}